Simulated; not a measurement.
{"formula": "ScMg0.733Al0.267", "space_group": "Pm-3m", "property": "random alloy", "of": {"alloy": "ScMg1-xAlx", "x": 0.267}, "method": {"name": "r²SCAN on a special quasirandom cell of 60 atoms, at 0 K and without the entropy of mixing", "program": "The DFT code, and icet 4.0 for the arrangement", "known_error": "We have no test on such alloys, and in our tests on eight alloys of two metals, the mixing energy missed the measured or fitted one by 17 meV per atom on average, and by 48 in Cu–Au."}, "notes": ["The cell's spins were started in the antiferromagnetic order that was found for ScMg. No other start was tried, so a lower state may exist, and a real alloy's spins may be disordered. The mixing energy is taken from each end member's own lowest state, which for ScAl has no moments.", "In our tests on metals, r²SCAN made strong magnets' moments 14% too large on average, and gave moments to many that have no magnetic order, which can also shift a mixing energy.", "The distances are means over each shared site's 8 nearest atoms.", "The formation energy is relative to hcp Sc (ferromagnetic in r²SCAN, unlike the real metal; the moments lower that metal by about 40 meV per Sc atom), fcc Al and hcp Mg."], "values": {"mixing_energy_meV_per_atom": -14.3, "interaction_parameter_eV_per_shared_site": -0.146, "formation_energy_eV_per_atom": -0.169, "net_spin_moment_μB_per_atom": null, "mean_sizes_of_spin_moments_in_atomic_spheres_μB": {"Sc": 0.12}, "density_g_per_cm3": 2.64, "volume_Å3_per_atom": 22.03, "volume_above_vegards_law_percent": -0.5, "mean_nearest_neighbour_distances_Å": {"Sc–Mg": 3.08, "Sc–Al": 3.0}}, "structure": {"cell": {"a": 3.532}, "sites": [["Sc", "1a", 0, 0, 0], [{"Mg": 0.733, "Al": 0.267}, "1b", 0.5, 0.5, 0.5]], "relaxed_in": "r²SCAN", "starting_structure": "one between the relaxed ScMg and ScAl, both begun in the structure of ScMg, which is a calculated one from the Materials Project"}, "ground_state": {"method": "r²SCAN", "program": "dft", "energy_above_hull_meV_per_atom": 9}, "notes_on_the_results": {"notes": ["Among measured and predicted phases the hull is of Sc2MgAl (Fm-3m) and ScMg (Pm-3m), and lies 23 meV per atom below the end members in this structure, from which the mixing energy is taken.", "The mixing energy takes the end members on the cell's own k-points, and would be −14.2 meV per atom with them on their usual meshes. In our tests on small cells of metals, the k-points left errors of up to 4 meV per atom in the mixing energy.", "The structure is the supercell's average, in ScMg's symmetry, and the atoms lie up to 0.17 Å from its sites. A learned potential took the relaxation's first steps, and DFT finished it.", "The cell's net moment of 0.01 μB per atom doesn't count as a value, since it may depend on this one arrangement, and on how its spins were started."]}, "run_times": {"this_property": ["r²SCAN single point, 7 runs: from 2 s (2 atoms, 1,458 k-points, light settings) to 12 s (2 atoms, 1,458 k-points, spin-polarised, light settings) on 4 vCPUs (AMD EPYC), summing to 46 s.", "r²SCAN relaxation, 2 runs (2 atoms): 3 s (2,048 k-points, 4 steps) and 9 s (5,488 k-points, 3 steps) on 4 vCPUs.", "r²SCAN relaxation, 2 runs: 5 s (2 atoms, 4,394 k-points, 4 steps) and 18 s (4 atoms, 2,744 k-points, spin-polarised, 5 steps) on 16 vCPUs (Intel Xeon).", "r²SCAN single point with band energies (4 atoms, 2,744 k-points, bands at 234 k-points, spin-polarised): 84 s on 4 vCPUs (AMD EPYC 7R43).", "The learned potential PET-MAD, first guess at the structure, which DFT may not use (2 atoms): 17 s on 4 vCPUs (AMD EPYC).", "r²SCAN single point, 9 runs: from 4 s (2 atoms, 2,048 k-points, spin-polarised, light settings) to 24 s (2 atoms, 2,700 k-points) on 4 vCPUs, summing to 91 s.", "r²SCAN single point, 2 runs (spin-polarised): 49 s (4 atoms, 1,350 k-points) and 9.1 min (60 atoms, 90 k-points) on 16 vCPUs (AMD EPYC).", "r²SCAN relaxation, 3 runs (2 atoms, 4 steps): from 6 s (2,916 k-points, spin-polarised) to 16 s (5,488 k-points) on 4 vCPUs (Intel Xeon), summing to 33 s.", "r²SCAN relaxation (60 atoms, 36 k-points, spin-polarised, 4 steps): 17 min on 16 vCPUs (AMD EPYC).", "r²SCAN single point with band energies (2 atoms, 1,024 k-points, bands at 190 k-points): 6 s on 4 vCPUs (Intel Xeon).", "The learned potential PET-OMat, relaxations of the shaken end members, with the choice of their supercell (60 atoms): 20 s on 4 vCPUs (AMD EPYC).", "icet and the learned potential PET-OMat, search for a special quasirandom structure, and its relaxation to start DFT from (60 atoms): 21 s on 4 vCPUs (AMD EPYC).", "Together these used 7.6 vCPU-hours.", "Its runs, timed or not, include those on its pure end members."]}}